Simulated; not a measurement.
{"formula": "VFe4Pt", "space_group": "F-43m", "property": "electric field gradients and quadrupole couplings", "method": {"name": "r²SCAN", "program": "dft", "known_error": "In our tests on 74 crystals, none a known magnet or with a U, 83 quadrupole couplings lay typically 10% from the measured ones, but small ones can be far off, and in four salts with nearly degenerate d orbitals Fe's Mössbauer splittings were mostly 1.6 to 3 times too large."}, "notes": ["The gradients are for atoms at rest. Vzz is the tensor's principal value of largest size.", "Spin–orbit coupling is left out, which can move the gradients at and beside Pt. In our tests it moved some heavy elements' by next to nothing, and Bi's in Bi₂Se₃ by over half.", "The gradients are those of the magnetic state, whose order, uneven filling of the orbitals or slight distortion can give a site a gradient or an asymmetry that the structure's symmetry forbids. Where it makes a site's atoms differ, the largest is given.", "The remaining notes are on the crystal's structure and ground state.", "r²SCAN puts the magnetic metals Cr, Fe and Co too low in energy beside many of their compounds, so one that has been made can seem unstable, most of all where that element is among its competing phases.", "r²SCAN can give a metal moments that are too large, or that the real one lacks, and can choose the wrong order."], "structure": {"cell": {"a": 6.747}, "sites": [["V", "4a", 0, 0, 0], ["Fe", "16e", 0.6256, 0.6256, 0.6256], ["Pt", "4c", 0.25, 0.25, 0.25]], "relaxed_in": "r²SCAN", "starting_structure": "a calculated one from the Alexandria database"}, "values": {"sites": {"V": {"Vzz_1e21_V_per_m2": 0.0}, "Fe": {"Vzz_1e21_V_per_m2": -7.03, "asymmetry": 0.0, "Vzz_axis": "along ⟨111⟩"}, "Pt": {"Vzz_1e21_V_per_m2": 0.0}}}, "ground_state": {"method": "r²SCAN", "program": "dft", "energy_above_hull_meV_per_atom": 82, "magnetic_order": "ferrimagnetic"}, "notes_on_the_results": {"notes": ["Among the atoms of Fe, Vzz lies along 4 different directions.", "By Löwdin's projections, Fe's d orbitals hold 6.77 electrons, and dxy + dx²−y² − (dxz + dyz)/2 − dz² is −0.17, with z along the axis of Vzz. These counts move charge from anions to cations, so they compare only between sites with like neighbours, and to about 0.03 electron. A positive imbalance makes Vzz more positive, but uneven p orbitals, which aren't counted, often outweigh it."]}, "run_times": {"this_property": ["r²SCAN single point with electric field gradients, 2 runs (6 atoms, spin-polarised): 89 s (13×13×13 k-mesh) and 2.5 min (17×17×17 k-mesh) on 4 vCPUs (AMD EPYC).", "r²SCAN single point (6 atoms, 11×11×11 k-mesh, spin-polarised): 63 s on 4 vCPUs (AMD EPYC).", "Together these used 20 vCPU-minutes."]}}